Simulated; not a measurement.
{"material": "amorphous Ti₆₃Nb₂₄La₁₃ oxide", "nominal_atomic_percent": {"La": 4.26, "Nb": 7.86, "O": 67.27, "Ti": 20.62}, "how_its_cells_were_made": "The learned potential PET-MAD-S 1.6 cooled 6 melts of about 99 atoms (starting temperature 2800 to 3600 K) at 61 to 79 K/ps, with its pressure corrected to DFT's, to 45% of their starting temperature, and then to 300 K in a few ps. VASP, in r²SCAN+rVV10 without spin, then relaxed each glass's atoms and volume at 0 K. Springs kept the hot anions from pairing. So fast a quench leaves more disorder than a real glass has, and the composition may really crystallise or unmix.", "cell": "Number 4 of 6. One cell's values scatter about the glass's.", "atoms_in_the_cell": {"La": 5, "Nb": 7, "O": 65, "Ti": 20}, "structure": {"method": "A learned potential's quench, last relaxed in r²SCAN+rVV10 by our DFT code.", "cubic_cell_side_angstrom": 10.74, "positions_angstrom": {"La": [[9.93, 10.35, 7.5], [9.59, 7.61, 9.99], [7.9, 0.61, 10.55], [4.47, 1.06, 4.64], [6.35, 5.58, 8.06]], "Nb": [[10.15, 5.38, 2.55], [6.76, 9.26, 2.4], [0.82, 6.42, 7.27], [1.74, 0.87, 2.12], [2.75, 0.46, 7.7], [3.36, 4.48, 6.17], [0.92, 2.64, 6.48]], "O": [[6.3, 7.41, 2.85], [2.59, 0.08, 3.73], [7.4, 3.01, 0.61], [2.39, 8.76, 5.66], [6.53, 1.58, 5.87], [6.04, 10.37, 9.13], [5.45, 1.37, 0.59], [3.94, 9.01, 9.94], [5.63, 2.31, 8.43], [4.7, 3.95, 10.5], [3.13, 10.61, 1.21], [8.51, 5.2, 1.41], [8.3, 10.44, 2.02], [7.88, 4.21, 6.7], [0.08, 3.79, 3.12], [7.39, 7.7, 9.0], [9.41, 2.37, 9.83], [5.59, 4.98, 1.99], [9.05, 6.19, 3.79], [7.86, 9.19, 4.16], [0.82, 1.08, 0.41], [8.31, 5.16, 9.45], [4.78, 5.95, 6.0], [5.96, 9.49, 0.62], [7.32, 9.79, 6.8], [5.1, 8.56, 5.4], [1.27, 8.44, 0.2], [0.22, 6.41, 1.05], [8.04, 7.86, 1.09], [1.22, 6.02, 3.22], [5.7, 6.73, 0.05], [2.46, 2.5, 2.44], [1.54, 0.68, 6.1], [4.35, 0.03, 6.93], [2.33, 6.13, 5.88], [5.37, 2.67, 2.97], [0.74, 1.65, 8.24], [2.06, 3.3, 4.98], [2.08, 3.5, 9.75], [5.59, 10.39, 3.17], [0.54, 5.91, 9.1], [7.37, 4.11, 4.34], [0.1, 0.55, 3.0], [1.04, 8.74, 3.07], [4.83, 3.42, 5.42], [2.59, 4.81, 1.39], [2.92, 6.36, 10.2], [5.05, 7.7, 7.94], [3.44, 7.32, 1.89], [8.09, 1.17, 8.01], [3.07, 2.43, 7.24], [8.52, 1.42, 4.25], [9.89, 2.58, 6.06], [9.34, 9.85, 9.62], [3.46, 1.08, 9.44], [1.37, 4.31, 7.22], [4.08, 4.59, 7.97], [10.51, 7.93, 7.62], [7.49, 6.86, 6.17], [10.17, 5.71, 6.12], [1.73, 9.82, 8.49], [3.66, 4.91, 3.88], [10.25, 9.87, 5.14], [10.72, 4.01, 0.32], [2.47, 7.39, 7.88]], "Ti": [[1.6, 7.56, 1.91], [5.49, 4.23, 3.84], [7.93, 2.67, 5.55], [4.08, 2.96, 8.96], [6.48, 0.69, 7.58], [4.08, 5.99, 0.88], [1.36, 9.75, 4.66], [5.67, 3.11, 1.09], [8.82, 4.0, 10.61], [5.89, 8.46, 9.45], [4.44, 10.69, 0.03], [2.08, 4.3, 3.21], [1.53, 5.05, 10.52], [7.01, 6.47, 1.46], [3.87, 7.54, 6.39], [2.38, 8.31, 9.51], [8.51, 5.54, 5.49], [9.22, 10.66, 3.71], [6.89, 8.56, 5.61], [0.51, 2.36, 9.99]]}}, "density": {"method": "The volume that VASP's r²SCAN+rVV10 gave after the learned potential's quench.", "known_error": "It was 4% from the measured density (root mean square) in 45 oxide glasses and dense films.", "g_per_cm3": 4.48}, "thermal_conductivity": {"method": "Calculated by the harmonic theory of Allen and Feldman, in r²SCAN+rVV10 without spin, by our plane-wave PAW DFT code. That relaxed the cell's atoms again at its volume, to 0.003 eV/Å, and found its force constants by perturbation theory, at 500 eV and Γ. They were interpolated to 4×4×4 wavevectors, with the long-ranged forces of the Born charges. A mode's diffusivity sums its couplings to the others by the heat flux, and we gave that sum's delta function a Gaussian's standard deviation of 1.2 meV, which is four spacings of the lower half of the modes. The modes have Bose–Einstein statistics, and the structure is frozen at every temperature. Anharmonicity, the long free paths of sound waves, any electrons' heat and a film's interfaces are left out.", "known_error": "It usually reads low, and it failed its check on films. For about 55 bulk oxide glasses at room temperature, it gave a median 0.8 of the measured value, and 0.65 to 1.1 for eight in ten. About a quarter of those were measured as diffusivities, which we multiplied by our own heat capacities. For 19 oxide and nitride films the median was 0.8 too, but that range was 0.5 to 1.6, and it predicted the changes between one laboratory's films no better than assuming none. In–Zn and In–Ga–Zn oxides read 0.45 to 0.75, and no oxide of Hf or Zr could be checked. Other temperatures are nearly unchecked, and the cold values can be much lower still, as Si₃N₄'s was at 100 K.", "at_300_k_w_per_m_k": 0.929, "along_x_y_and_z_at_300_k_w_per_m_k": [0.936, 0.925, 0.926], "by_temperature_w_per_m_k": {"100 K": 0.436, "150 K": 0.623, "200 K": 0.759, "250 K": 0.857, "300 K": 0.929, "400 K": 1.02, "500 K": 1.07, "600 K": 1.11}}, "dielectric_response": {"method": "Perturbation theory in r²SCAN+rVV10 by our DFT code, on a shifted 2×2×2 mesh, with the ions' part from the harmonic modes at Γ. One soft mode can dominate that part in a cell.", "known_error": "These weren't themselves checked against measurements. In 356 oxide cells both constants were a median 2% above those of a method in VASP, whose static constant erred by about 25% against measured oxides. That one was 1.6 to 1.8 times too high for five of nine films with much La or Zr, and only 0.4 to 0.6 of the four highest measured constants, those of Nb₂O₅, SrTa₂O₆, LaLuO₃ and a bismuth borate.", "electronic_dielectric_constant": 4.94, "static_dielectric_constant": 25.8, "mean_born_charges_e": {"La": 4.5, "Nb": 6.0, "O": -2.57, "Ti": 5.12}}, "run_times": ["r²SCAN+rVV10 relaxation, perturbation theory with a field and Allen–Feldman sums in our DFT code (97 atoms): 546 s on 16 vCPUs (AMD EPYC)."]}